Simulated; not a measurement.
{"formula": "CaS", "space_group": "Fm-3m", "property": "the electronic and static permittivities, Born charges and optical vibrations at Γ", "method": {"name": "the dielectric response, starting from the crystal as relaxed in r²SCAN+rVV10", "program": "our DFT code", "run_in": "r²SCAN+rVV10", "as_run": ["Our DFT code calculated the response to a field by perturbation theory in r²SCAN, and the vibrations at Γ from displacements in r²SCAN+rVV10, for the relaxed crystal."], "by_quantity": ["birefringence: r²SCAN, of the electrons alone, at long wavelengths; in size", "electronic permittivity: r²SCAN", "refractive index: r²SCAN, of the electrons alone, at long wavelengths"], "in_general": "Perturbation theory gives the electronic permittivity and, except in most magnets, the Born charges. Where it can't take the ground state's functional, another stands in. Harmonic vibrations give the ions' part. Against measurements, r²SCAN's electronic permittivity was typically 5% off (HSE06's 2%), at worst 31% high or 66% low, and the top frequency 3%. Across 120 crystals, r²SCAN's static permittivity was typically 4% off below 20, and 21% above. Our DFT code gives the electrons' response and force constants. A repeat uses VASP. Our own scripts take slopes where runs give only forces or Berry phases, impose symmetry and sum rules, find the modes, and apply Gonze and Lee's formulas."}, "notes": ["Our DFT code calculated the response to a field by perturbation theory in r²SCAN, and the vibrations at Γ from displacements in r²SCAN+rVV10, for the relaxed crystal."], "values": {"electronic_permittivity": "4.61 (in r²SCAN)", "static_permittivity": 10.5, "refractive_index": "2.147 (in r²SCAN)", "birefringence": "0 (in r²SCAN)", "lowest_optical_vibration_at_Γ_in_cm⁻¹": 235, "highest_vibration_at_Γ_without_the_longitudinal_shift_in_cm⁻¹": 235, "highest_vibration_at_Γ_with_the_longitudinal_shift_in_cm⁻¹": 355}, "structure": {"cell": {"a": 5.674}, "sites": [["Ca", "4a", 0, 0, 0], ["S", "4b", 0.5, 0.5, 0.5]], "relaxed_in": "r²SCAN+rVV10", "starting_structure": "a measured one from the Crystallography Open Database"}, "notes_on_the_results": {"notes": ["Electronic permittivity ε∞, with the ions held: 4.61. Well below the gap and above the vibrations, the mean gives a refractive index of 2.147.", "Born charges in e, as means over directions: Ca +2.32, S −2.32.", "Static permittivity, with the ions free and the cell held: 10.5. The ions' part comes from the vibration at 235 cm⁻¹, whose kinetic energy is 56% S and 44% Ca.", "Optical vibrations at Γ, without the longitudinal shift, in cm⁻¹: 235* (×3). Those marked * are infrared-active. With the field that a long polar wave brings, the highest frequency in any direction is 355 cm⁻¹."]}, "run_times": {"this_calculation": ["Our DFT code, r²SCAN+rVV10 finite-difference Γ-point phonons with their ground state (2 atoms, 6×6×6 k-mesh): 24 s on 4 vCPUs (Intel Xeon).", "Our DFT code, r²SCAN DFPT permittivity and Born charges with their ground state (2 atoms, 6×6×6 k-mesh, 6×6×6 k-mesh for the field's response in a reduced basis): 10 s on 4 vCPUs (AMD EPYC).", "Together these used 2.3 vCPU-minutes."]}}